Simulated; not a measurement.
{"formula": "NbCoPt2", "space_group": "Pmmn", "property": "plasma frequency and Fermi velocity", "method": {"name": "r²SCAN", "program": "The DFT code and BoltzTraP2 26.3.1", "known_error": "In our tests on 28 metals, its plasma frequencies missed the measured ones by 13% in the median and were mostly too high, most of all in the magnets Fe and FeSn, at 1.7 and 2.6 times the measured."}, "notes": ["BoltzTraP2 interpolated the bands from 1034 irreducible k-points. The sums over the Fermi surface are at 300 K, without spin–orbit coupling. The plasma frequency is Drude's, unscreened. All electrons are taken to have one mean free path λ, which isn't calculated. Correlations that make electrons heavier are left out.", "These are the figures of the magnetic order that is given, and can change much with that order.", "The remaining notes are on the crystal's structure and ground state.", "r²SCAN can give a metal moments that are too large, or that the real one lacks, and can choose the wrong order."], "structure": {"origin_choice": 2, "cell": {"a": 4.455, "b": 5.462, "c": 4.838}, "sites": [["Nb", "2a", 0.25, 0.25, 0.1543], ["Co", "2b", 0.25, 0.75, 0.1766], ["Pt", "4e", 0.25, 0.0018, 0.6749]], "relaxed_in": "r²SCAN", "starting_structure": "a calculated one from the Alexandria database"}, "values": {"plasma_frequency_eV": 3.07, "rms_fermi_velocity_1e5_m_per_s": 3.5, "resistivity_times_mean_free_path_1e-16_ohm_m2": 19.6, "lowest_plasma_frequency_eV": 2.6, "highest_plasma_frequency_eV": 3.3, "resistivity_times_mean_free_path_along_best_axis_1e-16_ohm_m2": 17.6, "resistivity_times_mean_free_path_along_worst_axis_1e-16_ohm_m2": 23.7}, "ground_state": {"method": "r²SCAN", "program": "dft", "energy_above_hull_meV_per_atom": 0, "magnetic_order": "antiferromagnetic"}, "notes_on_the_results": {"notes": ["The plasma frequency is 3.30 eV along b, 3.25 along a and 2.60 along c, with a root mean square of 3.07. On their own k-mesh, these sums have 0.43 states per eV and atom at the Fermi level.", "The resistivity times λ is 17.6 × 10⁻¹⁶ Ω m² along b, 18.5 along a and 23.7 along c, with a harmonic mean of 19.6."]}, "run_times": {"this_property": ["r²SCAN single point with band energies, 9 runs (16 atoms, 392 k-points, spin-polarised): from 29 s (bands at 72 k-points) to 94 s (bands at 320 k-points) on 16 vCPUs (AMD EPYC), summing to 10 min.", "BoltzTraP2, band interpolation and Boltzmann transport, 4 runs (16 atoms, 16 bands): from 4 s (72 irreducible k-points) to 9 s (1,034 irreducible k-points) on 4 vCPUs (AMD EPYC), summing to 24 s.", "Together these used 2.7 vCPU-hours."]}}